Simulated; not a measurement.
{"formula": "LaGaOS2", "space_group": "Pca2_1", "property": "electronic permittivity and Born charges", "method": {"name": "HSE06 perturbation theory, with the ions held, on the structure from r²SCAN", "program": "dft", "known_error": "In our tests of HSE06 on 19 crystals without moments, the electronic permittivity was typically 2% from the measured one, and at worst 35% too low."}, "notes": ["The indices and the reflectance, at normal incidence, hold well below the gap and above the vibrations, and the polarisability is by Clausius and Mossotti's relation. A single permittivity is a mean over directions, and the single index and the reflectance follow from the mean electronic permittivity. The principal indices are listed lowest first, and the birefringence is their spread.", "Tensors have x along a and y in the plane of a and b, and a Born tensor is that of the atom at its site's listed position, with a row for each direction of the field. An element's sites are numbered in the structure's order.", "The structure's stability wasn't tested in HSE06.", "The remaining notes are on the crystal's structure and ground state.", "The gap in r²SCAN is typically 20 to 30% too narrow, by our tests."], "caution": "The crystal's structure or ground state is in some doubt; see the notes after the results.", "structure": {"cell": {"a": 5.909, "b": 11.695, "c": 5.845}, "sites": [["La", "4a", 0.0011, 0.103, 0], ["Ga", "4a", 0.0758, 0.4009, 0.4155], ["O", "4a", 0.2495, 0.9991, 0.2479], ["S", "4a", 0.0091, 0.7745, 0.0024], ["S", "4a", 0.048, 0.4197, 0.0204]], "relaxed_in": "r²SCAN", "starting_structure": "a guess, made by putting other elements into another crystal's structure, and relaxing or resizing it with learned potentials"}, "values": {"electronic_permittivity": 5.17, "refractive_index": 2.27, "principal_refractive_indices": [2.234, 2.281, 2.304], "birefringence": 0.069, "reflectance_below_the_gap": 0.151, "electronic_polarisability_Å3_per_formula_unit": 14.0, "electronic_permittivity_tensor": [[4.99, 0, 0], [0, 5.31, 0], [0, 0, 5.2]], "born_charges_e": [{"site": "La", "mean": 4.4, "tensor": [[4.44, 0.02, -0.01], [-0.06, 4.33, -0.03], [0.01, 0.03, 4.43]]}, {"site": "Ga", "mean": 2.6, "tensor": [[2.41, -0.29, -0.08], [0.23, 2.65, -0.21], [0.27, 0.29, 2.74]]}, {"site": "O", "mean": -3.04, "tensor": [[-3.06, 0.04, -0.06], [0.03, -3.05, 0], [0.01, 0.01, -3.02]]}, {"site": "S1", "mean": -2.0, "tensor": [[-1.88, -0.29, -0.04], [-0.24, -2.2, -0.19], [0, -0.09, -1.91]]}, {"site": "S2", "mean": -1.96, "tensor": [[-1.91, 0.56, 0.17], [0.32, -1.73, 0.3], [0.2, 0.39, -2.23]]}]}, "ground_state": {"method": "r²SCAN", "program": "dft", "energy_above_hull_meV_per_atom": 0, "magnetic_order": "none"}, "notes_on_the_results": {"notes": ["The remaining notes are on the crystal's structure and ground state.", "Learned potentials relaxed some other structures of this formula and put them higher, and DFT didn't calculate them, so one may still be lower."]}, "run_times": {"this_property": ["HSE06 single point (20 atoms, 18 k-points): 35 s on 16 vCPUs (Intel Xeon).", "HSE06 DFPT permittivity and Born charges with their ground state (20 atoms, 18 k-points, further k-points of its own for the field's response): 1.8 min on 32 vCPUs (Intel Xeon).", "Together these used 68 vCPU-minutes."]}}